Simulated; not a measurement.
{"step": "SiCl2I* → SiCl2* + I*", "face": "CoSi(100)", "about": "Part of a network of reactions for the thermal atomic layer deposition of CoSi on itself. The slab was cut from the crystal at rev-vdW-DF2's lattice (a = 4.419 Å), and is 7.5 Å thick, with its lowest 50% of atoms held and Co and Si outermost. In rev-vdW-DF2 it had the lowest surface energy, by only 1 to 3%, of 29 endings of 6 low-index faces that aren't polar, each in its smallest cell, at chemical potentials midway between those of the film's equilibria with its two neighbouring solids. In rev-vdW-DF2's tests of this slab with Cl, CO and an adatom, a finer k-mesh than the energies' moved an energy of adsorption by up to 0.008 eV (0.5%), a wider cell (where the site was the same) by 0.005 eV (0.3%), and more held layers by 0.01 eV (0.7%), where the percentages are of those energies' mean size. The clean slab has no moment in rev-vdW-DF2, but r²SCAN+rVV10 has a magnetic state that is 20 meV an atom lower, which isn't used.", "method": "Plane-wave PAW DFT in our DFT code. rev-vdW-DF2 made the structures and vibrations, from starts that learned potentials proposed, and r²SCAN+rVV10, optB88-vdW and RPBE are single points on those structures. optB88-vdW is close kin to rev-vdW-DF2, so their agreement shows little, and RPBE has no dispersion, so it binds large fragments too weakly. A star marks what is adsorbed. Each fragment is alone in its cell on a clean face, where a film that grows is crowded and rough. Energies are electronic, with no zero-point energy unless they say so. The slab is Co48Si48, with its lowest 48 atoms held, in a cell of 1.17 nm² by 25 Å, with a dipole correction. Its k-mesh is 2×2 shifted for structures and 3×3 for energies, which are extrapolated from a Gaussian smearing of 0.2 eV. Each energy had a search for lower electronic states. rev-vdW-DF2's also tested for a magnet, and the other methods have spin only where it found one. Wavenumbers are with the slab held still, so by the reduced mass the stretch of a bond to one of its atoms is too low, by up to about half where that atom is much the lighter. Reactants and products are each at their lowest found, and apart, from runs that aren't among those timed here. Atoms count as bonded within 1.22 times the sum of their covalent radii plus 0.1 Å, and hollows of different stacking aren't told apart.", "search": "The learned potential PET-MAD began 18 scans and 40 guesses with the bonds half made, and refined the lowest, which it also tried at 24 other places. Another learned potential climbed from 32 copies of the lowest tops. DFT tried 4 of the lowest paths, and a lower one may exist. Moves between sites and conformers are taken to be faster than the step. One calculator jumped between all these structures, which is the likely cause of any warning on its trajectory's energy.", "known_errors": ["Against 15 barriers of small molecules on Ru, Rh, Ir and NiAl, derived from measurements (three are those of functionals that match molecular beams, one of them RPBE), the mean absolute error was 0.41 eV (46% of the mean size) in rev-vdW-DF2, 0.50 (55%) in r²SCAN+rVV10, 0.35 (39%) in optB88-vdW and 0.16 (18%) in RPBE. On average rev-vdW-DF2 put the 7 from the gas 0.56 eV (77%) too low, the 5 splittings on the surface 0.29 eV (31%) too low and the 3 recombinations 0.28 eV (22%) too high. In rev-vdW-DF2, 29 differences between them of over 0.2 eV (0.87 on average) were 58% off, and 86% had the right sign. So rev-vdW-DF2 missed our pass mark (0.2 eV and 25%, with differences under 50% off and 85% right in sign). RPBE met it. Trends between faces are barely tested. No measured case had a halogen, a precursor or a large ligand, or was on Mo or a silicide.", "A random 162 steps were searched again on PET-MAD alone, about three times as hard and from another seed. In rev-vdW-DF2 its top was over 0.1 eV lower (about 14% of a typical barrier) in 24, and that much higher in 11. Only 10 of the lower ones were converged saddles that lead to the products, and those were at most 0.5 eV lower.", "As a test of the program alone, VASP made r²SCAN+rVV10 single points on the same structures for 1099 steps of smaller fragments without spin. Its barriers differed from our DFT code's by a mean 0.004 eV (0.6% of their mean size), and by at most 0.03."], "outcome": "The top is a saddle that was converged on DFT's forces, with a negative curvature along its mode. DFT relaxations from its two sides gave the structures before and after it. Those could stop at 0.05 eV/Å, so either may be a shelf and no true minimum.", "top_above_the_reactants_eV": {"rev-vdW-DF2": 0.14, "r²SCAN+rVV10": 0.13, "optB88-vdW": 0.11, "RPBE": 0.08, "range": "0.06 eV, 52% of their mean size (0.03 eV without RPBE)"}, "reaction_energy_eV": {"rev-vdW-DF2": 0.06, "r²SCAN+rVV10": -0.06, "optB88-vdW": 0.19, "RPBE": 0.22, "range": "0.28 eV, 211% of their mean size (0.25 eV without RPBE)", "signs": "differ"}, "rates": {"about": "By transition-state theory, at kT/h over the highest in free energy of the top and the two sides, with no tunnelling, diffusion or count of equivalent paths. Where two fragments meet, a constant is per site, and is to be multiplied by both coverages. The adsorbate's atoms vibrate harmonically on a rigid slab, with imaginary modes and those under 50 cm⁻¹ raised to that, which understates the entropy of what is loosely bound.", "°C": [200, 300, 400], "forward": {"rev-vdW-DF2_zero_point_change_to_the_top_eV": 0.0, "rev-vdW-DF2_prefactor_over_the_top_at_300_°C_per_s": "3.8e+12", "log10_rate_constant_per_s": {"rev-vdW-DF2": [11.1, 11.4, 11.6], "r²SCAN+rVV10": [11.2, 11.4, 11.6], "optB88-vdW": [11.2, 11.6, 11.8], "RPBE": [10.8, 11.3, 11.7], "range": [0.4, 0.3, 0.2], "range_without_RPBE": [0.1, 0.2, 0.2]}}, "backward": {"rev-vdW-DF2_zero_point_change_to_the_top_eV": 0.01, "rev-vdW-DF2_prefactor_over_the_top_at_300_°C_per_s": "3.2e+12", "log10_rate_constant_per_s": {"rev-vdW-DF2": [11.6, 11.8, 11.9], "r²SCAN+rVV10": [10.4, 10.7, 11.0], "optB88-vdW": [13.0, 13.1, 13.0], "RPBE": [13.0, 13.1, 13.1], "range": [2.6, 2.4, 2.1], "range_without_RPBE": [2.6, 2.4, 2.0]}}}, "in_rev-vdW-DF2": {"apart": {"SiCl2I*": "Si to 1 Co; I to 1 Co", "SiCl2*": "Cl to 1 Co; Si to 2 Co and 1 Si", "I*": "I to 1 Co and 1 Si"}, "along_the_path": {"before": {"eV_against_the_top_on_the_structures_mesh": -0.17, "parting_Si2–I4_Å": 3.0, "bonded": "Si to 1 Co; I to 1 Co and 1 Si"}, "top": {"eV_against_the_top_on_the_structures_mesh": 0.0, "parting_Si2–I4_Å": 4.85, "bonded": "Si to 1 Co; I to 1 Co"}, "after": {"eV_against_the_top_on_the_structures_mesh": -0.06, "parting_Si2–I4_Å": 5.63, "bonded": "Si to 1 Co and 1 Si; I to 1 Co and 1 Si"}}, "at_the_top": {"bonds_to_the_slab_Å": {"Si2–Co(s)": [2.1], "I4–Co(s)": [2.51]}, "own_bonds_Å": {"Cl1–Si2": 2.06, "Si2–Cl3": 2.06}, "bader_charge_e": -0.14, "bader_charges_e": {"Cl1": -0.72, "Si2": 1.63, "Cl3": -0.72, "I4": -0.33}, "work_function_eV": {"clean": 4.79, "with_it": 5.25}, "d_band_centre_of_the_bonded_atoms_when_clean_eV": -1.05, "largest_move_of_a_slab_atom_Å": 0.15, "wavenumbers_cm-1": "23i 19 23 24 27 123 125 132 190 255 526 548", "structure_Å": "Cl1 0.00 0.00 3.30; Si2 1.35 0.97 2.09; Cl3 2.83 1.62 3.38; I4 -1.95 4.50 2.55; Co(s) 1.28 1.21 0.00; Co(s) -1.84 4.30 0.05"}}, "notes": ["In optB88-vdW, RPBE the top lies below the reactants or the products, so the barrier is only the rise to the higher of those."], "run_times": ["a search for a fragment's poses with the learned potential PET-MAD (100 atoms): 369 s on 16 vCPUs (AMD EPYC).", "a search for a step's saddles with the learned potential PET-MAD (100 atoms): 599 s on 16 vCPUs (AMD EPYC).", "rev-vdW-DF2 search for a saddle and its ends in our DFT code, with the learned potential PET-MAD choosing the steps, 2 runs (100 atoms): 819 to 1,290 s each on 16 vCPUs (AMD EPYC, Intel Xeon).", "rev-vdW-DF2 relaxation of a slab in our DFT code (96 atoms): 26 s on 16 vCPUs (AMD EPYC).", "rev-vdW-DF2 single point on a slab in our DFT code, with a search for lower electronic states, 3 runs (96 to 100 atoms): 18 to 1,078 s each on 16 vCPUs (AMD EPYC, Intel Xeon).", "r²SCAN+rVV10 single point on a slab in our DFT code, with a search for lower electronic states, 2 runs (96 to 100 atoms): 173 to 194 s each on 16 vCPUs (AMD EPYC).", "optB88-vdW single point on a slab in our DFT code, with a search for lower electronic states, 2 runs (96 to 100 atoms): 42 to 83 s each on 16 vCPUs (AMD EPYC).", "RPBE single point on a slab in our DFT code, with a search for lower electronic states, 2 runs (96 to 100 atoms): 36 to 50 s each on 16 vCPUs (AMD EPYC).", "searches for saddles and their ends with a learned potential, and not DFT (100 atoms): 17 s on one shared H100.", "rev-vdW-DF2 force constants of an adsorbate by finite differences in our DFT code (100 atoms): 485 s on 16 vCPUs (AMD EPYC)."]}